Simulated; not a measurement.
{"property": "XPS core-level shifts at a defect", "host": "4H-SiC", "formula": "SiC", "space_group": "P6_3mc", "defect": "N on a site of C next to O on a site of C", "symbol": "N_C–O_C(-1)", "charge": -1, "series": ["Core-level shifts of O in 4H-SiC", "Core-level shifts of N in 4H-SiC", "Core-level shifts of the host's atoms around a guest on a site of C next to O on a site of C in 4H-SiC"], "method": "Every value is calculated by DFT, and not measured, in the plane-wave PAW program VASP 6.6.1. The cell has 160 sites, on a lattice from r²SCAN in our DFT code, with one mean-value k-point, a cutoff of 410 eV and the PAW files C, N, O and Si_GW. The start is the lowest state of this charge in an earlier search of many sites, shapes and spins, in r²SCAN and HSE06. Its relaxation is in the meta-GGA r²SCAN, as a closed shell. That state's bonds, charges and core levels are used to choose at most three atoms, within 5.5 Å of the defect. On that structure, r²SCAN, the screened hybrid HSE06 and the GGA PBEsol give each one's binding energy as the difference of two total energies (ΔSCF), without and with a whole core hole. Its electron leaves the cell, the valence electrons relax, and the atoms and the other core electrons are held. The hole has no spin, and there is no spin–orbit coupling. Such an energy holds a constant of the PAW file, so only its shift is given, from a reference in the same supercell. Our own code aligns each cell with the perfect one by its far atoms' core levels, and takes out the potential of a charged defect's images, as Kumagai and Oba's point charges (Phys. Rev. B 89, 195205) in the crystal's calculated static permittivity. Bader charges are from critic2, with the smooth valence density summed in the whole density's basins, so they can differ from all-electron ones. The warm-ups start from neutral atoms' density, which in a charged cell draws a harmless warning from VASP's mixer (BRMIX).", "definitions": "A positive shift is to a higher binding energy. It's that between two peaks of one sample, with one Fermi level, in the limit of few defects. A defect that moves the Fermi level also moves all the peaks together, which isn't counted. A charged defect's own potential is counted, with no screening by free carriers or by a nearby defect of the other sign. The initial-state part is from the Kohn–Sham core level in the ground state, and the screening part is the rest, which is negative where the electrons screen the hole better than at the reference. The final state is the one that an SCF with a closed shell reached, and there are no satellites, widths or intensities. Few atoms lie beside a dilute defect, so a shift doesn't show that its peak could be seen. A small v is a vacancy.", "lab_check": "This method missed its lab check, whose mark was a mean miss of 25%. On 36 shifts of a host's atom with one or two known bonds changed, r²SCAN's mean miss was 0.63 eV, or 56% of the measured shifts' mean size (59% in HSE06 and 52% in PBEsol). Of the 34 that were measured at 0.3 eV or more, it gave 33 the right sign and 1 almost no shift, but it gave the smaller shift of Si–H in silicon the wrong sign. All are lines of O, C, Si, Ge or As, so no metal's line was checked, and none was measured at a lone defect in a bulk crystal. They are of the same bond at a surface, at an interface or in a film, where its strain, screening and charge differ. Our shift was too large in 13 of the 14 where our defect was charged (mostly O–H), and too small in 15 of the 22 where it was neutral. On 6 shifts between two forms of a guest, mostly in heavily doped or implanted samples, r²SCAN's mean miss was 2.55 eV (89%), with every sign right. Most of that miss is from two shifts in SiO₂ between forms of opposite charge, which it made about 2.5 times too large.", "known_error": "In our tests in r²SCAN, a cell about twice as large moved 35 shifts at 16 charged defects by a mean 0.02 eV (1.5% of their mean size) and at most 0.08, and 12 shifts at 6 neutral ones by a mean 0.04 eV (6%) and at most 0.15, at a deep defect in silicon. A cutoff of 600 eV with harder PAW files for the light elements moved 20 shifts by a mean 0.01 eV (0.7%). Like atoms' core levels in the perfect cells differ by up to 0.04 eV, and mostly by under 0.01, so a shift of under 0.1 eV means little. Searching 61 defects again, with three times the random moves, found a lower state at 7 of their 183 stable charges (4%).", "notes": ["In our tests on a few gas molecules, the frozen core of this PAW file for Si made Si 2p shifts about 10% larger than all-electron ΔSCF's in PySCF with bonds to F or Cl, and about 20% with bonds to O."], "lines": [{"line": "O 1s", "atom": "O1", "which": "the defect's own O", "neighbours_in_r²SCAN": "2 Si at 1.64 to 1.66 Å", "Bader_charge_in_r²SCAN_e": -1.67, "against": "the line of O_C(+2) in the same crystal", "shift_eV": {"r²SCAN": -3.74, "HSE06": -3.77, "PBEsol": -3.47}, "agreement_between_methods": "The three methods agree on the sign. They span 0.30 eV, or 8% of their mean size.", "parts_in_r²SCAN_eV": {"initial_state": -4.29, "screening": 0.55}, "alignment_and_images_included_in_r²SCAN_eV": -1.0, "reference_sites_in_r²SCAN": [{"neighbours": "4 Si at 2.00 to 2.02 Å", "Bader_charge_e": -1.66}]}, {"line": "N 1s", "atom": "N2", "which": "the defect's own N", "neighbours_in_r²SCAN": "3 Si at 1.74 to 1.79 Å", "Bader_charge_in_r²SCAN_e": -2.27, "against": "the line of N_C(+1) in the same crystal", "shift_eV": {"r²SCAN": -2.47, "HSE06": -2.51, "PBEsol": -2.35}, "agreement_between_methods": "The three methods agree on the sign. They span 0.16 eV, or 7% of their mean size.", "parts_in_r²SCAN_eV": {"initial_state": -2.73, "screening": 0.26}, "alignment_and_images_included_in_r²SCAN_eV": -0.67, "reference_sites_in_r²SCAN": [{"neighbours": "4 Si at 1.91 to 1.92 Å", "Bader_charge_e": -2.29}]}, {"line": "Si 2p", "atom": "Si3", "which": "the Si whose bonds the defect changes most, or one of several such, which is on or near a site of its own, 1.6 Å from the nearest part of the defect", "neighbours_in_r²SCAN": "1 O at 1.64 Å, 2 C at 1.87 to 1.89 Å and 2 Si at 2.34 to 2.64 Å", "Bader_charge_in_r²SCAN_e": 1.97, "against": "the line of Si on the same kind of site in the perfect crystal", "shift_eV": {"r²SCAN": -0.83, "HSE06": -0.83, "PBEsol": -0.76}, "shift_from_the_mean_line_of_all_its_sites_eV": {"r²SCAN": -0.85, "HSE06": -0.85, "PBEsol": -0.78}, "agreement_between_methods": "The three methods agree on the sign. They span 0.07 eV, or 9% of their mean size.", "parts_in_r²SCAN_eV": {"initial_state": -0.65, "screening": -0.18}, "alignment_and_images_included_in_r²SCAN_eV": -0.33, "reference_sites_in_r²SCAN": [{"is_this_atom's": true, "share": 0.5, "neighbours": "4 C at 1.88 to 1.89 Å", "Bader_charge_e": 2.74, "shift_from_the_mean_eV": -0.02}, {"share": 0.5, "neighbours": "4 C at 1.89 to 1.90 Å", "Bader_charge_e": 2.73, "shift_from_the_mean_eV": 0.02}]}], "structure_in_r²SCAN": {"shape": "One O lies between the sites, with 2 Si at 1.64 to 1.66 Å. One N lies 0.37 Å from a 4-fold site of C, with 3 Si at 1.74 to 1.79 Å. A 4-fold site of C is empty, 1.23 Å from the O and 3.41 Å from the N. Those two atoms are 2.46 Å apart. Of the host's other atoms, these have drawn together: Si–Si from 3.08 to 2.34 Å. The empty site of C is of kind 2 of 2, which has 4 Si at 1.89 Å in the perfect crystal. The site of C that holds N is of kind 1 of 2, which has 4 Si at 1.88 to 1.90 Å in the perfect crystal.", "largest_force_eV_per_Å": 0.03, "triplet_above_the_closed_shell_at_this_structure_and_k_point_eV": 1.26, "nearest_and_most_shifted_atoms": {"columns": "atom, x, y and z (Å from the defect's middle), Bader charge (e), and initial-state shift (eV; C 1s, N 1s, O 1s and Si 2p) from its own site in the perfect crystal, or for one of the defect's own atoms from its reference", "rows": ["O1 0.428 0.206 0.400 -1.67 -4.29", "N2 -0.222 -1.159 -1.538 -2.27 -2.73", "Si3 -0.123 1.533 -0.399 +1.97 -0.65", "Si4 1.457 -0.072 1.676 +2.80 +0.07", "Si5 -0.207 -0.883 -3.261 +2.82 -0.16", "Si6 -1.710 -1.734 -0.778 +2.81 -0.09", "Si7 1.288 -1.723 -0.755 +2.82 +0.06", "Si8 -0.281 2.729 1.609 +1.95 -0.78", "Si9 -1.761 0.168 1.825 +1.84 -0.84", "C10 1.395 -1.848 1.146 -2.74 -0.67", "C11 1.400 1.935 -1.397 -2.77 -0.62", "C12 2.920 0.957 1.136 -2.75 -0.38", "Si13 2.869 0.972 -0.756 +2.75 -0.32", "C14 -1.760 -3.518 -1.373 -2.73 -0.38", "C15 1.344 -3.511 -1.375 -2.73 -0.44", "C16 -1.754 -1.722 -3.911 -2.75 -0.32", "C17 1.376 3.669 1.159 -2.73 -0.59", "C18 -1.818 3.681 1.148 -2.77 -0.64", "Si19 2.909 -2.658 1.776 +2.75 -0.50"]}, "references": {"N_C(+1)": "One N lies on a 4-fold site of C, with 4 Si at 1.91 to 1.92 Å. The site of C that holds N is of kind 1 of 2, which has 4 Si at 1.88 to 1.90 Å in the perfect crystal.", "O_C(+2)": "One O lies on a 4-fold site of C, with 4 Si at 2.00 to 2.02 Å. The site of C that holds O is of kind 1 of 2, which has 4 Si at 1.88 to 1.90 Å in the perfect crystal."}, "primitive_cell_Å": ["3.0779 0.0000 0.0000", "-1.5390 2.6655 0.0000", "0.0000 0.0000 10.0772"], "supercell_matrix": [[0, 4, 0], [2, -1, -1], [-5, -2, 0]], "nearest_image_Å": 12.3}, "run_times": ["r²SCAN relaxation in VASP, with core levels and a triplet's single point, 3 runs (160 atoms): 338 to 726 s each on 16 vCPUs (AMD EPYC, Intel Xeon).", "r²SCAN relaxation of the perfect cell in VASP, with core levels and Bader charges (160 atoms): 369 s on 16 vCPUs (AMD EPYC).", "r²SCAN single point in VASP, and its Bader charges in critic2, 4 runs (160 atoms): 228 to 310 s each on 16 vCPUs (AMD EPYC).", "r²SCAN single points without a core hole and with each, in VASP, from a semilocal warm-up, 5 runs (160 atoms): 234 to 1,158 s each on 16 vCPUs (AMD EPYC, Intel Xeon).", "HSE06 single point without a core hole, in VASP, from a semilocal warm-up, 4 runs (160 atoms): 541 to 729 s each on 16 vCPUs (AMD EPYC).", "HSE06 single point with a core hole, in VASP, from a semilocal warm-up, 9 runs (160 atoms): 397 to 757 s each on 16 vCPUs (AMD EPYC, Intel Xeon).", "PBEsol single points without a core hole and with each, in VASP, from a semilocal warm-up, 5 runs (160 atoms): 113 to 493 s each on 16 vCPUs (AMD EPYC).", "PBEsol single point without a core hole, in VASP, from a semilocal warm-up (160 atoms): 72 s on 16 vCPUs (AMD EPYC)."]}